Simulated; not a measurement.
{"formula": "ZnNbO3F", "space_group": "C2/m", "property": "surface energy and band edges", "of": {"face": "(0 0 1)", "termination": "O, with O at 0.20 Å and ZnNbF at 0.60 Å beneath it as cut"}, "method": {"name": "r²SCAN on a slab, with HSE06 for the band edges that are marked so", "program": "dft", "known_error": "In our tests on ten faces, ionisation energies were on average 0.4 eV off in HSE06 and 0.8 in r²SCAN, and up to 1.1 and 1.7 too low (MgO), and seven faces' affinities 0.3 and 0.4 eV off on average, and up to 0.9 and 1.2; the surface energy is untested."}, "notes": ["The cut breaks 7.9 Nb–O (2.35 Å) and 7.9 Zn–O (2.05 Å) bonds per nm², for the two new faces together.", "The slab is bare and stoichiometric. A learned potential (PET-OMat) chose its cut and starting positions, from which r²SCAN relaxed it, with its middle held. A reconstruction may have been missed.", "The remaining notes are on the crystal's structure and ground state.", "In a wide-gap oxide of Ti, V, Nb, Ta, Mo or W, the gap in r²SCAN is typically 0 to 15% below the measured edge of absorption, by our tests."], "values": {"surface_energy_J_per_m2": 0.65, "ionisation_energy_eV": 7.12, "electron_affinity_eV": 2.96, "ionisation_energy_hse06_eV": 7.97, "electron_affinity_hse06_eV": 2.56, "gap_at_face_eV": 4.16, "tensile_surface_stress_averaged_over_directions_N_per_m": 3.7, "outer_atoms_move_out_from_slab_middle_A": {"O": -0.09}}, "structure": {"cell": {"a": 13.351, "b": 3.801, "c": 6.634, "beta": 107.28}, "sites": [["Zn", "4i", 0.0891, 0, 0.203], ["Nb", "4i", 0.1824, 0, 0.7856], ["O", "4i", 0.0661, 0, 0.8831], ["O", "4i", 0.1286, 0, 0.5078], ["O", "4i", 0.2748, 0, 0.1481], ["F", "4i", 0.3467, 0, 0.7843]], "relaxed_in": "r²SCAN", "starting_structure": "a calculated one from the Open Quantum Materials Database", "slab": {"atoms": 36, "thickness_A": 19.0, "surface_cell": {"a": 3.8, "b": 6.94, "gamma": 74.1}}}, "ground_state": {"method": "r²SCAN", "program": "dft", "energy_above_hull_meV_per_atom": 21, "magnetic_order": "none"}, "notes_on_the_results": {"notes": ["The remaining notes are on the crystal's structure and ground state.", "The crystal's relaxation began in space group P-1 with 12 atoms in the primitive cell, and ended within 0.03 Å of the higher symmetry of space group C2/m."]}, "run_times": {"this_property": ["The learned potential PET-OMat, first guess at the structure, which DFT may not use (12 atoms): 10 s on 4 vCPUs (AMD EPYC).", "The learned potential PET-OMat, screening and relaxations of candidate slabs, 3 runs (at most 128 atoms): from 86 s (1 face) to 13 min (15 faces) on 16 vCPUs (AMD EPYC), summing to 17 min.", "r²SCAN relaxation in a fixed cell, 6 runs (cell with vacuum): from 9 s (24 atoms, 15 k-points, 5 steps) to 24 s (36 atoms, 15 k-points, 9 steps) on 16 vCPUs (AMD EPYC), summing to 89 s.", "r²SCAN single point, 5 runs (cell with vacuum): from 9 s to 16 s (both of those: 36 atoms, 18 k-points) on 16 vCPUs (AMD EPYC), summing to 58 s.", "r²SCAN single point, 7 runs: from 16 s (12 atoms, 72 k-points) to 27 s (24 atoms, 18 k-points, cell with vacuum) on 4 vCPUs (Intel Xeon), summing to 2.4 min.", "r²SCAN single point with band energies, 3 runs (36 atoms, bands at 35 k-points, cell with vacuum): from 23 s to 25 s (both of those: 18 k-points) on 16 vCPUs (AMD EPYC), summing to 73 s.", "r²SCAN single point with band energies, 2 runs (12 atoms, bands at 1 k-point): 7 s (48 k-points) and 8 s (45 k-points) on 4 vCPUs (Intel Xeon).", "HSE06 single point with band energies (12 atoms, 45 k-points, bands at 7 k-points): 14 s on 16 vCPUs (AMD EPYC).", "HSE06 single point, 3 runs (24 atoms, 8 k-points, cell with vacuum): 26 s each on 16 vCPUs, summing to 78 s.", "Together these used 6.0 vCPU-hours.", "These runs were for 3 cuts of its faces together."]}}